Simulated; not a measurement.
{"formula": "GaV4S8", "space_group": "F-43m", "property": "relaxed structure and formation energy", "method": {"name": "r²SCAN", "program": "dft", "known_error": "On magnetic metals in our tests, it missed measured formation enthalpies by 0.08 eV per atom and volumes by 2% on average. Its competing phases and elements may have used one too. Put on one zero, their energies agreed within 0.13 meV per atom in nine of ten, but about one magnetic run in fifty ended in another state."}, "notes": ["A learned potential took the relaxation's first steps, and DFT finished it. No distortion of lower symmetry was looked for, except any that an order of spins or orbitals brings, so the crystal may be unstable against one.", "The hull is built from a list of measured and predicted phases of these elements, in the same method. Most of those were relaxed by a learned potential and then loosely by DFT, which in a few left the potential's cell as it was.", "In our tests the cohesive energies of 22 transition metals missed by 0.4 eV per atom on average, and a compound carries its elements' errors in proportion.", "The states at the Fermi level are averaged over about 0.1 eV.", "A label such as S1 counts that element's sites, in the structure's order.", "The formation energy is relative to α-Ga, bcc V and orthorhombic S₈.", "Our list of phases has no other structure of this formula, so none was compared.", "Without a U, r²SCAN can turn an insulating sulfide or selenide with moments into a metal, as r²SCAN did GaV₄S₈ in our tests, though most such metals had no gap in HSE06 either.", "r²SCAN can give a metal moments that are too large, or that the real one lacks, and can choose the wrong order."], "caution": "Some of these results are doubtful; see the notes after them.", "structure": {"cell": {"a": 9.703}, "sites": [["Ga", "4a", 0, 0, 0], ["V", "16e", 0.3938, 0.3938, 0.3938], ["S", "16e", 0.1357, 0.1357, 0.1357], ["S", "16e", 0.6284, 0.6284, 0.6284]], "relaxed_in": "r²SCAN", "before_relaxation": {"source": "a measured one from the Crystallography Open Database", "space_group": "F-43m", "cell": {"a": 9.661}, "sites": [["Ga", "4a", 0, 0, 0], ["V", "16e", 0.394, 0.394, 0.394], ["S", "16e", 0.1358, 0.1358, 0.1358], ["S", "16e", 0.6293, 0.6293, 0.6293]]}}, "values": {"formation_energy_eV_per_atom": -1.136, "energy_above_hull_meV_per_atom": 0, "cohesive_energy_eV_per_atom": 4.61, "band_gap_eV": 0.0, "states_at_fermi_level_per_eV_per_atom": 0.21, "unenhanced_sommerfeld_coefficient_mJ_per_K2_per_mol_of_atoms": 0.5, "density_g_per_cm3": 3.85, "volume_Å3_per_atom": 17.57, "magnetic_order": "ferromagnetic", "kind_of_order_is_decided_in_this_method": true, "net_moment_μB_per_formula_unit": 5.0, "dimensions_of_bonding": 3, "is_polar": false, "nearest_neighbours_Å": {"Ga–S": 2.28, "V–S": 2.3}, "neighbours": {"Ga": "4 S at 2.28 Å [GaS₄ tetrahedron]", "V": "6 S (3 at 2.30 and 3 at 2.54 Å) and 3 V at 2.91 Å [VS₆ octahedron, uneven bonds, angles 76 to 100°]", "S1": "1 Ga at 2.28 Å and 3 V at 2.54 Å", "S2": "3 V at 2.30 Å"}, "lowest_mixture_of_other_formulas": [{"formula": "V5S8", "space_group": "C2/m", "share_of_atoms": 0.792, "formation_energy_eV_per_atom": -1.2, "structure_is_from": "the Materials Project"}, {"formula": "Ga2S3", "space_group": "Cc", "share_of_atoms": 0.192, "formation_energy_eV_per_atom": -0.813, "structure_is_from": "the Materials Project"}, {"formula": "VS4", "space_group": "C2/c", "share_of_atoms": 0.016, "formation_energy_eV_per_atom": -0.657, "structure_is_from": "the Materials Project"}], "energy_above_that_mixture_meV_per_atom": -19}, "measured": ["Measured at an unlisted temperature: a = 9.661 Å (Pocha et al., Chemistry of Materials 12, 2882, 2000; COD 4002263). The relaxed volume is 1.3% larger. In the measured cell, the relaxed fractional coordinates put every atom within 0.02 Å of its measured place.", "The measured band gap is 0.26 eV, at 300 K, by extrapolating the optical conductivity's edge, on a single crystal, taken here to be of the form with space group F-43m (Reschke et al., arXiv:1912.11079, 2019).", "The measured Weiss temperature is −29 K, fitted from 44 to 100 K, from the magnetic susceptibility, on a single crystal (Widmann et al., arXiv:1606.04511, 2016).", "The measured bulk modulus is 116.3 GPa, at room temperature, by x-ray diffraction under pressure, on a single crystal (Wang et al., The Journal of Physical Chemistry C, 2021).", "The measured highest infrared-active phonon that isn't an LO mode is 443 cm⁻¹, the highest of the infrared-active modes, at 100 K, by infrared reflectivity, on a single crystal (Reschke et al., arXiv:1704.08602, 2017).", "A measured gap includes the effects of vibrations and of spin–orbit coupling, which usually narrow it, and an optical one is lower again by the exciton's binding. Where the gap is indirect, a value that isn't said to be direct or indirect may be the lowest direct gap.", "Measured: band gap 0.2 eV (single crystal, 300 K, extrapolation of the optical conductivity edge).", "Measured: band gap 0.26 eV (cubic lacunar spinel, single crystal, 300 K, infrared reflectivity).", "Measured: saturation moment per atom 0.062 μB.", "Measured: volume 17.34 Å³/atom (diffraction)."], "notes_on_the_results": {"notes": ["Through its 4 S, Ga shares corners with 12 V. Through its 6 S, V shares edges with 6 V, and corners with 3 Ga.", "The relaxed crystal is itself among the listed phases, one from the Materials Project, and the Materials Project or the COD lists a sample in its space group.", "The V ions lie on a symmetry axis and, by a rough count from the net moment, may have their d level partly filled, and no run started from a Jahn–Teller distortion that alternates from ion to ion. So r²SCAN could have missed a gap that needs such a distortion, or an order of the orbitals or charges."]}, "run_times": {"relaxation_and_ground_state": ["r²SCAN single point, 5 runs (13 atoms): from 8 s (6×6×6 k-mesh, light settings) to 21 s (7×7×7 k-mesh, spin-polarised) on 4 vCPUs (AMD EPYC), summing to 72 s.", "r²SCAN single point, 5 runs (spin-polarised): from 11 s (13 atoms, 6×6×6 k-mesh, light settings) to 25 s (26 atoms, 216 k-points) on 16 vCPUs (AMD EPYC), summing to 79 s.", "r²SCAN relaxation, 3 runs (spin-polarised): from 13 s (13 atoms, 6×6×6 k-mesh, 6 steps) to 70 s (26 atoms, 96 k-points, 11 steps) on 16 vCPUs (AMD EPYC), summing to 99 s.", "r²SCAN single point with band energies, 2 runs (13 atoms, 432 k-points, spin-polarised): 13 s (bands at 22 k-points) and 16 s (bands at 45 k-points) on 16 vCPUs (AMD EPYC).", "Together these used 60 vCPU-minutes."]}}